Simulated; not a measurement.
{"material": "GaSe on MoSe₂", "family": "stacked monolayers of unlike semiconductors", "design": {"first": "MoSe2", "second": "GaSe"}, "what": "The band offsets of one monolayer on another. The barrier for an electron is the second sheet's conduction edge less the first's, and for a hole the first's valence edge less the second's. Where a sheet's two faces are of different elements, the one named last faces the other sheet. A polar sheet's free structure may be given either way up. No sheet's stability was tested. Structures are Cartesian, in Å.", "method": "Each free sheet is relaxed in r²SCAN+rVV10 within its structure type, after a rough relaxation in PBEsol. Its band edges against the vacuum are HSE06's, with r²SCAN's shift by spin–orbit coupling. A slightly strained common cell, relaxed in r²SCAN+rVV10, adds the dipole that joining makes. It stands for a twisted or incommensurate stack, on which the spacing and binding depend. The sheets' mixing of states and screening of each other are left out, as are excitons, and an alloy is one ordered cell. All is in VASP, without spin polarisation.", "check_against_measurements": {"summary": "No barrier for electrons was scored against a measurement in this family. Five between dichalcogenides of Mo, W or Pt were missed by 0.07 eV on average (Baranowski 2017, Li 2021, Catanzaro 2023, Zhao 2024, Zhang 2025). The one that was found for another sheet, from MoS₂ into BN, is converted from two measurements for holes that disagree (Xing 2020, Huberich 2026), and the calculation is 1.3 eV under their mean. The barrier for holes failed its check, mostly through doubtful measurements that it missed by up to 2.8 eV, as from WSe₂ into SnS₂ (Zribi 2019). It was 0.4 to 0.5 eV too small into BN from three dichalcogenides (Ulstrup 2019, Sushko 2020, Magorrian 2022), and 0.4 too large from MoSe₂ into PbI₂ (Xiao 2020). From WS₂ into GaS it is 0.97 eV, against 0.58 for stoichiometric GaS and 0.92 for a sulphur-poor film (Lu 2021). The least change below is a guess from those misses. No binding energy was checked.", "properties": {"barrier for electrons": {"bar": "unchecked", "least_change_taken_as_resolved": "0.6 eV"}}, "failed": {"barrier for holes": "an error in a change of 1.12 eV, against a bar of 0.35 and 1.07 for predicting no change, mostly through three doubtful measurements among nine"}}, "caution": "Some of these results are doubtful; see the notes after them.", "first": {"name": "MoSe2", "formula": "MoSe2", "structure_type": "trigonal prisms, like MoS₂", "edges_against_the_facing_vacuum_eV": {"r2SCAN": {"valence": -5.551, "conduction": -3.987}, "HSE06": {"valence": -5.744, "conduction": -3.84}, "HSE06_with_spin_orbit_shift": {"valence": -5.643, "conduction": -3.849}}, "edges_in_this_cell's_zone": ["K", "K"], "gap_eV": 1.795, "least_direct_gap_eV": 1.795, "vacuum_rise_from_far_to_facing_side_eV": 0.0, "before_relaxing": {"symbols": ["Se", "Mo", "Se"], "cell": [[3.3536, 0.0, 0.0], [-1.6768, 2.904303, 0.0], [0.0, 0.0, 17.349461]], "positions": [[-0.0, 1.936202, 7.0], [0.0, 0.0, 8.674731], [-0.0, 1.936202, 10.349461]]}, "relaxed": {"symbols": ["Se", "Mo", "Se"], "cell": [[3.307754, 0.0, 0.0], [-1.653877, 2.864599, 0.0], [0.0, 0.0, 17.318361]], "positions": [[-0.0, 1.909733, 7.0], [-0.0, 0.0, 8.65918], [-0.0, 1.909733, 10.318361]]}}, "second": {"name": "GaSe", "formula": "GaSe", "structure_type": "like GaSe, with pairs of bonded cations", "edges_against_the_facing_vacuum_eV": {"r2SCAN": {"valence": -6.069, "conduction": -3.491}, "HSE06": {"valence": -6.356, "conduction": -3.353}, "HSE06_with_spin_orbit_shift": {"valence": -6.333, "conduction": -3.35}}, "edges_in_this_cell's_zone": ["0.28 Å⁻¹ from Γ", "Γ"], "gap_eV": 2.983, "least_direct_gap_eV": 3.05, "vacuum_rise_from_far_to_facing_side_eV": 0.0, "before_relaxing": {"symbols": ["Se", "Ga", "Ga", "Se"], "cell": [[3.7268, 0.0, 0.0], [-1.8634, 3.227503, 0.0], [0.0, 0.0, 18.655148]], "positions": [[0.0, 2.151669, 7.0], [0.0, 0.0, 8.107574], [0.0, 0.0, 10.547574], [0.0, 2.151669, 11.655148]]}, "relaxed": {"symbols": ["Se", "Ga", "Ga", "Se"], "cell": [[3.751026, 0.0, 0.0], [-1.875513, 3.248484, 0.0], [0.0, 0.0, 18.760122]], "positions": [[-0.0, 2.165656, 7.0], [-0.0, 0.0, 8.164081], [-0.0, 0.0, 10.596041], [-0.0, 2.165656, 11.760122]]}}, "alignment": "type I, with both carriers lowest in MoSe₂", "barriers_from_first_into_second_eV": {"electron": 0.465, "hole": 0.723}, "stack": {"principal_strains": [[-0.0089, -0.0089], [0.0092, 0.0092]], "spacing_A": 3.53, "rigid_binding_meV_per_A2": 14.4, "rise_of_second_sheet_by_the_dipole_eV": -0.034, "before_relaxing": {"symbols": ["Se", "Mo", "Se", "Se", "Mo", "Se", "Se", "Mo", "Se", "Se", "Mo", "Se", "Se", "Ga", "Ga", "Se", "Se", "Ga", "Ga", "Se", "Se", "Ga", "Ga", "Se"], "cell": [[6.556506, 0.0, 0.0], [-3.278253, 5.678101, 0.0], [0.0, 0.0, 25.354483]], "positions": [[0.0, 1.892701, 7.0], [0.0, 0.0, 8.65918], [0.0, 1.892701, 10.318361], [-1.639126, 4.731751, 7.0], [-1.639126, 2.83905, 8.65918], [-1.639126, 4.731751, 10.318361], [3.278253, 1.892701, 7.0], [3.278253, 0.0, 8.65918], [3.278253, 1.892701, 10.318361], [1.639127, 4.731751, 7.0], [1.639127, 2.83905, 8.65918], [1.639127, 4.731751, 10.318361], [2.495502, 0.17, 18.354483], [3.588253, 2.0627, 17.190402], [3.588253, 2.0627, 14.758442], [2.495502, 0.17, 13.594361], [-0.782751, 2.0627, 18.354483], [0.31, 3.9554, 17.190402], [0.31, 3.9554, 14.758442], [-0.782751, 2.0627, 13.594361], [2.495502, 3.9554, 18.354483], [0.31, 0.17, 17.190402], [0.31, 0.17, 14.758442], [2.495502, 3.9554, 13.594361]]}, "relaxed": {"symbols": ["Se", "Mo", "Se", "Se", "Mo", "Se", "Se", "Mo", "Se", "Se", "Mo", "Se", "Se", "Ga", "Ga", "Se", "Se", "Ga", "Ga", "Se", "Se", "Ga", "Ga", "Se"], "cell": [[6.556506, 0.0, 0.0], [-3.278253, 5.678101, 0.0], [0.0, 0.0, 25.613069]], "positions": [[-5e-05, 1.89237, 7.0], [-0.000755, -0.001256, 8.669384], [0.004487, 1.891556, 10.334572], [-1.63988, 4.731045, 7.000531], [-1.639241, 2.837811, 8.670351], [-1.641471, 4.728123, 10.34219], [3.277894, 1.892506, 7.000689], [3.275637, 0.000521, 8.670754], [3.278705, 1.893036, 10.345451], [1.637968, 4.731946, 7.000293], [1.640233, 2.839905, 8.669678], [1.634198, 4.73498, 10.339087], [2.495688, 0.169652, 18.613069], [3.58852, 2.062704, 17.463117], [3.588992, 2.063323, 15.023983], [2.498225, 0.172639, 13.867774], [-0.782151, 2.062856, 18.612665], [0.310855, 3.955696, 17.463652], [0.311139, 3.956896, 15.020839], [-0.788197, 2.063894, 13.874428], [2.49578, 3.955903, 18.613019], [0.310782, 0.170185, 17.463618], [0.311647, 0.170327, 15.020357], [2.498769, 3.951691, 13.870154]]}}, "notes_on_the_results": {"warnings": ["One barrier is too near zero for this method to settle the type of alignment."]}, "run_times": ["r²SCAN+rVV10 relaxation of a free sheet in VASP, on 10×10 k-points (3 atoms): 293 s on 16 vCPUs (Intel Xeon).", "r²SCAN and HSE06 bands of a free sheet in VASP, on 18×18 k-points (3 atoms): 258 s on 16 vCPUs (Intel Xeon).", "r²SCAN bands of a free sheet with spin–orbit coupling in VASP, on 36×36 k-points (3 atoms): 449 s on 16 vCPUs (Intel Xeon).", "r²SCAN+rVV10 relaxation of a free sheet in VASP, on 9×9 k-points (4 atoms): 320 s on 16 vCPUs (AMD EPYC).", "r²SCAN and HSE06 bands of a free sheet in VASP, on 12×12 k-points (4 atoms): 232 s on 16 vCPUs (AMD EPYC).", "r²SCAN bands of a free sheet with spin–orbit coupling in VASP, on 24×24 k-points (4 atoms): 278 s on 16 vCPUs (AMD EPYC).", "r²SCAN+rVV10 search for the stack's spacing in VASP, on 4×4 k-points (24 atoms): 809 s on 16 vCPUs (AMD EPYC).", "r²SCAN+rVV10 relaxation of the stack in VASP, on 4×4 k-points (24 atoms): 526 s on 16 vCPUs (AMD EPYC).", "r²SCAN+rVV10 energy and dipole of the stack in VASP, on 4×4 k-points (24 atoms): 280 s on 16 vCPUs (AMD EPYC).", "r²SCAN+rVV10 energy and dipole of the stack's lower sheet in VASP, on 4×4 k-points (12 atoms): 277 s on 16 vCPUs (AMD EPYC).", "r²SCAN+rVV10 energy and dipole of the stack's upper sheet in VASP, on 4×4 k-points (12 atoms): 152 s on 16 vCPUs (AMD EPYC)."]}